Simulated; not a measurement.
{"formula": "KAl2Br8", "space_group": "P-1", "property": "magnetic ground state among collinear orders", "method": {"name": "r²SCAN+rVV10", "program": "dft", "known_error": "On insulators without a U in our tests, it told rightly whether a magnet has a net moment or is an antiferromagnet in 124 of 135, missed measured ordered moments by 0.4 μB on average, and gave an order to 9 of 22 that really have none. Its competing phases and elements may have used any of our builds. Put on one zero, their energies agreed within 0.13 meV per atom in nine of ten, but about one magnetic run in fifty ended in another state."}, "notes": ["The moments are spins alone, and a site's is that within a sphere whose radius is about 0.4 of its atom's shortest bond.", "A label such as Br2 counts that element's sites, in the structure's order.", "Where the moments lie on non-metals, the gap in r²SCAN+rVV10 can be far narrower than a hybrid functional's."], "caution": "Some of these results are doubtful; see the notes after them.", "values": {"magnetic_order": "antiferromagnetic", "kind_of_order_is_decided_in_this_method": false, "net_moment_μB_per_formula_unit": 0.0, "site_moments_μB": {"Br2": [0.03, -0.03], "Br3": [0.3, -0.3]}, "list_of_orders_from_another_structure_or_filling": [{"order": "the ground state's order (spins opposed in all of the Br–Br pairs at 5.54 Å and half at 7.22 Å)", "energy_meV_per_magnetic_atom": -0.1}, {"order": "spins opposed in all of the Br–Br pairs at 5.54 Å and all at 7.22 Å", "energy_meV_per_magnetic_atom": 0.0}, {"order": "parallel spins", "energy_meV_per_magnetic_atom": 0}, {"order": "spins opposed in none of the Br–Br pairs at 5.54 Å and all at 7.22 Å", "energy_meV_per_magnetic_atom": 0.0}]}, "structure": {"cell": {"a": 6.448, "b": 7.798, "c": 7.911, "alpha": 75.87, "beta": 87.38, "gamma": 75.2}, "sites": [["K", "1a", 0, 0, 0], ["Al", "2i", 0.1952, 0.3231, 0.2762], ["Br", "2i", 0.1311, 0.7413, 0.7189], ["Br", "2i", 0.1805, 0.6167, 0.2868], ["Br", "2i", 0.3804, 0.1644, 0.5475], ["Br", "2i", 0.3845, 0.2272, 0.0496]], "relaxed_in": "r²SCAN+rVV10", "starting_structure": "a calculated one from the Alexandria database"}, "ground_state": {"method": "r²SCAN+rVV10", "program": "dft", "energy_above_hull_meV_per_atom": 75}, "notes_on_the_results": {"notes": ["By their coarse meshes of k-points, the list's energies can be several meV off.", "The runs in the list of orders had another structure, spin state or filling of the orbitals than the ground state, so their energies don't measure the coupling of its spins.", "The lowest orders that were compared lie within 1 meV per magnetic atom of each other, so in this method the crystal would order only below about 10 K, if at all, unless other pairs of spins couple more strongly.", "The crystal's relaxation began in space group C2/m with 11 atoms in the primitive cell, and didn't keep that symmetry.", "The magnetic order is undecided, since the lowest states are too close to rank with confidence. One of them has a net moment of 1.0 μB per formula unit, and the values are for another. Spins are parallel out to 2.89 Å, and opposed in all of the Br3–Br3 pairs at 5.69 Å and in none at 6.11 Å. The spins form alternating (110) layers, 5.5 Å apart.", "This is the lowest state found from 25 collinear starts. The list's distances and energies, per magnetic atom, are from rougher runs with fewer k-points, on one structure from earlier in the search, far from the final one. With the two compared states relaxed and with the full k-points, this state lies 0.2 meV per magnetic atom below parallel spins. The gap depends on the order: in r²SCAN+rVV10 and on the same k-points, another state, with a net moment of 1.0 μB per formula unit, has a gap that is 0.06 eV narrower. The atoms that count as magnetic here are 1/4 of the Br.", "Parallel spins gain 87 meV per magnetic atom by a distortion that changes the crystal's symmetry, to which an opposed order led, and the comparison allows for that."]}}